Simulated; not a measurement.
{"formula": "Rb2Li14Pb3O14", "space_group": "Immm", "property": "point defect", "of": {"defect": "Ba on Rb's site"}, "method": {"name": "r²SCAN supercell at one k-point, searched from several starting structures in PBEsol, corrected for its size, and set against HSE06's band edges", "program": "VASP 6.6.1, with our DFT code for the band edges and the permittivity, and pydefect 0.10.1 for the correction"}, "notes": ["Charges from +1 to −1 were calculated, in a supercell of 132 atoms whose images lie 10.8 Å apart. There, at one mean-value k-point, away from Γ, VASP relaxed ten defect structures with PBEsol, and then, with r²SCAN, the best at each charge that the defect held. A relaxation stops, often at its first step in the second functional, once it is predicted to gain under 4 meV more in the first or 8 meV in the second, and that gain is counted. One that runs out of steps may have up to 50 meV left. The size correction (after Kumagai and Oba) uses a static permittivity of 8.5 to 14.4 by axis.", "Only the nearest neighbours are listed, so longer bonds may be left out. In such a compound of Pb, HSE06's gap may be too wide as well as too narrow, and the levels' depths err with it. The edges' error also passes into the formation energies of charged states, and of those with a shallow or localised carrier.", "The remaining notes are on the crystal's structure and ground state.", "The gap in r²SCAN is typically 20 to 30% too narrow, by our tests."], "caution": "Some of these results are doubtful; see the notes after them.", "values": {"host_band_gap_eV": 3.42, "stable_charges": [1, 0], "further_charges_may_be_stable": true, "transition_levels": [{"charges": "+1/0", "above_valence_band_eV": null, "below_conduction_band_eV": null}], "formation_energy_with_fermi_level_at_valence_band_top_eV": {"+1": -1.56, "0": null}, "formation_energy_with_fermi_level_in_mid_gap_eV": 0.15, "growth_for_these_energies": {"favours_the_defect": "most", "chemical_potentials_from_elements_at_0_K_eV": {"Ba": -4.49, "Rb": -1.78}, "in_equilibrium_with": ["solid Li₈PbO₆ from the Materials Project", "solid Li₂O from the Materials Project", "solid BaPbO₂ from our own calculations", "solid Ba₂PbO₄ from the Materials Project"]}, "unpaired_electrons": {"+1": 0, "0": 1}}, "structure": {"cell": {"a": 7.27, "b": 7.958, "c": 12.837}, "sites": [["Rb", "4e", 0.2671, 0, 0], ["Li", "4g", 0, 0.3421, 0], ["Li", "8l", 0, 0.3547, 0.2688], ["Li", "16o", 0.2273, 0.344, 0.1345], ["Pb", "2c", 0.5, 0.5, 0], ["Pb", "4i", 0, 0, 0.228], ["O", "4f", 0.2048, 0.5, 0], ["O", "8l", 0, 0.187, 0.3728], ["O", "8l", 0, 0.2184, 0.1289], ["O", "8m", 0.2915, 0, 0.2497]], "relaxed_in": "r²SCAN", "starting_structure": "a calculated one from the Materials Project"}, "ground_state": {"method": "r²SCAN", "program": "our DFT code", "energy_above_hull_meV_per_atom": 0, "magnetic_order": "none"}, "notes_on_the_results": {"notes": ["Aligned by the mean electrostatic potential, HSE06's valence-band top lies 0.65 eV below r²SCAN's, and its conduction-band bottom 0.22 eV above r²SCAN's, whose gap is 2.55 eV with the supercell's settings. These values leave out spin–orbit coupling, which widens the ground state's gap by 0.02 eV. Unless it is said below, a deep level stays put while those edges move, so its depth changes by that edge's shift.", "It isn't known whether the defect can turn negative.", "At a charge of +1, it has 10 O at 2.84 to 3.49 Å, 10 Li at 3.27 to 3.71 Å, 2 Pb at 3.45 Å and 1 Rb at 3.57 Å, where Rb had 10 O at 3.09 to 3.43 Å, 10 Li at 3.25 to 3.61 Å, 1 Rb at 3.39 Å and 2 Pb at 3.51 Å. At a charge of 0 the defect has the localised electron. 28% of its orbital is on one Pb, with 62% in all on six O nearby. The Pb's 6 bonds to O, of 2.12 to 2.34 Å, lengthen by between 0.08 and 0.25 Å.", "The following capture's numbers are only for information, and aren't settled, since the energy of one of its two charges isn't. At a charge of 0 the defect can capture a hole from the valence-band top, which frees 2.64 eV. The atoms then move, by 2.2 amu^½ Å in mass-weighted distance, and give 1.14 eV to phonons, so the emission peaks at 1.50 eV. Of that relaxation, 0.32 eV is the correction for the cell's size, mostly for the ions' polarisation beyond it. The motion and its forces are only those within the cell. By the forces that set off that motion, the phonons' mean energy is 61 meV, and so the Huang–Rhys factor is 19. That makes the band 0.62 eV wide at half its height in the cold, and 0.68 eV at 300 K. The two states' parabolas cross 0.49 eV up, which is the classical barrier to capture without light. Any error in HSE06's gap passes into these energies.", "At a charge of −1 the extra electrons spread widely from each of the search's usual starting structures that settled in PBEsol, whose conduction band lies too low. So four distorted starting structures were relaxed again at a k-point where that band lies 0.26 eV higher. None gave a settled structure with those electrons localised in the gap. A DX centre isn't ruled out.", "At a charge of 0 the electron is loosely trapped. In our tests such ones came out up to 1.1 eV deeper than in HSE06, so that charge's energy and levels aren't settled.", "These numbers aren't settled, and are only for information. With the Fermi level at the valence-band top, the formation energy came out at 1.07 eV at a charge of 0. A localised carrier's energy is from an orbital of the distorted cell without it, and moves with its band edge from r²SCAN to HSE06. Counted from the valence-band top, the runs put the level (+1/0) at 2.64 eV.", "O₂ is taken as no richer than at 1000 K and 1 bar, and all else is at 0 K. With the Fermi level less than 1.56 eV above the valence-band top its energy is below zero, so it would form until it had pushed the Fermi level back."], "on_the_method": {"known_error": "Twenty donors' levels were 0.15 eV from measured ones on average, but the seven deeper than 0.1 eV were 0.4 off and the worst 1.4; formation energies were 0.5 eV off for Schottky and Frenkel pairs, nearly all in halides, and a like calculation of neutral oxygen vacancies was 0.8 eV off."}}, "run_times": {"this_property": ["Our DFT code, r²SCAN single point (33 atoms, 32 k-points): 19 s on 4 vCPUs (AMD EPYC).", "Our DFT code, HSE06 single point with band energies (33 atoms, 32 k-points, bands at 2 k-points): 2.3 min on 16 vCPUs (AMD EPYC).", "Our DFT code, r²SCAN single point with band energies (33 atoms, 4×4×4 k-mesh, bands at 4 k-points): 7 s on 16 vCPUs (AMD EPYC).", "Our DFT code, r²SCAN DFPT Γ-point phonons, permittivity and Born charges with their ground state (33 atoms, 48 k-points, further k-points of its own for the field's response): 89 s on 16 vCPUs (AMD EPYC).", "pydefect, finite-size charge corrections, 13 runs: 2 to 7 s each on 4 vCPUs, summing to 44 s.", "Its runs, timed or not, include those on the perfect crystal, and any on an element, but not those behind its hull of competing phases."]}}